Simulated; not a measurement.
{"material": "amorphous Ga₂₉Se₇₁", "family": "infrared chalcogenide glasses", "design": {"base": "Se", "second": "Ga", "second_percent": 29, "third": null, "third_percent": 0, "fourth": null, "fourth_percent": 0}, "nominal_atomic_percent": {"Ga": 29.0, "Se": 71.0}, "method": "One cell of this glass, which learned potentials quenched from the melt and DFT then relaxed. One cell's values scatter about the glass's. The melts were cooled under a load, which was chosen to bring six trial glasses near their measured densities. So fast a quench leaves more disorder than a real glass has, and the composition may really crystallise or unmix. VASP then calculated the cells in r²SCAN+rVV10 at one k-point, without spin. A cell counts as relaxed if no force is over 0.15 eV/Å. A learned potential proposes how the ions follow a strain or a field, and directions in which it slides are pinned. That can leave one cell's modulus a fifth too high. The moduli are Voigt's averages, an upper bound. Neighbours are counted within 0.4 Å of the sum of their covalent radii but not across four-membered rings, and their means are over the atoms. The mean bond length averages each kind of bond's median. The formation energy is from the elements' crystals and molecules, whose runs had their own cutoff and k-meshes, with no correction. The electrons' responses are plain r²SCAN's. The spectrum is of independent electrons on a finer mesh, with the empty bands raised by HSE06's shift. Tauc's line is fitted where α is 100,000 to 400,000 per cm. The index is at 1550 nm, from that spectrum alone. The index leaves out the defects' absorption, below the Tauc gap or under 0.25 eV in r²SCAN. A nearly gapless cell's index can be a fifth from the others'.", "check_against_measurements": {"summary": "Against measurements on chalcogenide films and glasses, this method's mean error, and its root-mean-square error in a change, were: density 3% low and 4% (32 cases, and 1 with no value); Young's modulus 14% low and 20% (32 cases); index 7% high and 11% (18 cases); dielectric constant κ 4% high and 24% (8 cases, and 2 with no value); Tauc gap 22% low and 29% (27 cases). Over amorphous materials of all sorts, they were 1% high and 2% for 50 bond lengths, and 1% high and 13% for 53 coordination numbers. Between like materials the Tauc gap did no better than predicting no change. There were too few cases to judge dielectric constant κ. No formation energy or thermal conductivity was compared.", "properties": {"density": {"bar": "met", "least_change_taken_as_resolved": "10%"}, "Young's modulus": {"bar": "missed, with an error in a change of 20%, against a bar of 13% and 44% for predicting no change", "least_change_taken_as_resolved": "22%"}, "refractive index": {"bar": "missed, with an error in a change of 11%, against a bar of 3.5% and 22% for predicting no change", "least_change_taken_as_resolved": "13%"}, "mean bond length": {"bar": "missed, with an error in a change of 2.7% among films, against a bar of 2% and 22% for predicting no change", "least_change_taken_as_resolved": "4%"}, "mean coordination number": {"bar": "missed, with an error in a change of 13% (15% among films), against a bar of 10% and 69% for predicting no change", "least_change_taken_as_resolved": "17%"}}, "failed": {"Tauc gap, between like materials": "an error in a change of 29%, against a bar of 9% and 24% for predicting no change"}}, "atoms_in_the_cell": {"Ga": 28, "Se": 69}, "density_g_per_cm3": 4.569, "youngs_modulus_gpa": 22.867, "mean_coordination": 2.866, "mean_bond_length_angstrom": 2.425, "formation_energy_ev_per_atom": -0.397, "bulk_modulus_gpa": 16.238, "shear_modulus_gpa": 9.036, "failures": [], "structure_from_the_learned_potential": {"cubic_cell_side_angstrom": 13.806, "positions_angstrom": {"Ga": [[3.42, 4.289, 6.296], [6.313, 5.266, 4.563], [3.218, 11.464, 13.751], [1.078, 10.024, 11.019], [1.51, 7.919, 0.302], [7.281, 0.764, 1.001], [9.371, 6.402, 4.366], [0.947, 4.25, 0.174], [2.109, 13.121, 2.204], [4.18, 5.363, 13.293], [6.852, 9.417, 8.825], [7.908, 7.17, 11.855], [10.388, 5.762, 10.777], [9.109, 11.37, 7.805], [12.125, 5.711, 13.762], [5.439, 13.053, 3.114], [2.595, 5.771, 3.262], [6.88, 1.376, 8.64], [9.045, 13.367, 11.92], [4.14, 7.713, 6.104], [3.085, 0.232, 5.606], [12.606, 6.423, 2.783], [7.798, 8.512, 5.902], [13.241, 3.133, 10.901], [11.716, 11.48, 10.311], [7.82, 2.903, 11.82], [4.655, 3.282, 10.305], [4.183, 8.695, 11.57]], "Se": [[1.625, 12.314, 10.466], [5.401, 1.451, 2.15], [1.03, 7.598, 2.678], [8.855, 1.313, 10.255], [5.131, 13.559, 9.032], [13.614, 1.521, 4.404], [11.144, 7.434, 1.18], [10.041, 11.269, 11.953], [3.283, 1.348, 9.352], [1.043, 10.195, 13.513], [11.298, 4.065, 12.166], [0.997, 2.449, 12.485], [9.094, 8.866, 7.96], [0.344, 7.908, 6.495], [12.899, 4.178, 1.741], [6.058, 7.723, 10.313], [2.434, 1.294, 3.542], [8.666, 1.202, 6.996], [6.719, 13.267, 12.811], [13.773, 12.12, 2.682], [11.626, 5.696, 8.62], [8.492, 8.501, 3.65], [0.443, 6.314, 12.678], [10.408, 0.652, 13.583], [10.66, 11.636, 4.593], [12.807, 0.417, 2.518], [4.7, 7.04, 3.792], [13.363, 13.188, 11.24], [12.211, 2.648, 7.286], [2.465, 8.42, 10.012], [12.689, 9.589, 7.05], [7.792, 6.045, 6.315], [11.544, 1.081, 5.722], [11.509, 9.526, 4.879], [7.339, 7.04, 0.343], [7.262, 11.711, 9.346], [2.243, 10.948, 7.516], [1.233, 12.666, 6.324], [2.179, 9.29, 5.734], [2.45, 2.162, 7.254], [3.931, 7.734, 0.028], [8.916, 2.429, 0.245], [13.731, 4.889, 9.25], [3.811, 11.313, 2.413], [12.8, 1.124, 9.594], [2.511, 13.696, 13.752], [6.429, 4.877, 0.125], [7.795, 1.413, 4.79], [4.74, 10.939, 12.006], [8.213, 4.752, 2.954], [8.111, 4.993, 10.618], [10.207, 3.81, 7.763], [1.418, 4.754, 5.027], [5.04, 3.354, 4.852], [9.41, 2.855, 3.928], [10.084, 7.981, 11.437], [3.856, 6.106, 7.757], [7.039, 11.288, 0.34], [3.024, 4.241, 1.369], [5.576, 2.223, 12.256], [11.638, 5.991, 4.916], [7.793, 12.479, 2.305], [12.791, 9.374, 10.167], [5.271, 13.11, 5.501], [5.691, 9.517, 6.613], [6.057, 3.55, 8.437], [8.475, 11.659, 5.501], [3.388, 5.104, 11.074], [11.205, 12.342, 8.158]]}}, "structure_relaxed_by_dft": {"cubic_cell_side_angstrom": 13.907, "positions_angstrom": {"Ga": [[3.756, 4.279, 6.162], [6.564, 5.307, 4.483], [3.164, 11.385, 0.151], [1.129, 10.328, 11.221], [1.584, 7.924, 0.375], [6.975, 0.448, 0.854], [9.565, 6.61, 4.292], [1.021, 4.347, 0.229], [1.864, 13.164, 2.326], [4.284, 5.377, 13.376], [6.93, 9.59, 8.821], [8.182, 7.139, 11.972], [10.58, 5.616, 10.739], [9.138, 11.539, 7.811], [12.241, 5.808, 13.897], [5.339, 12.918, 3.169], [2.802, 5.854, 3.246], [6.819, 1.476, 8.813], [8.943, 13.473, 11.964], [4.338, 7.784, 6.007], [3.03, 0.297, 5.748], [12.815, 6.55, 2.836], [7.947, 8.594, 5.914], [13.343, 3.188, 11.216], [11.864, 11.67, 10.843], [7.727, 2.978, 11.985], [4.628, 3.466, 10.306], [4.247, 8.45, 11.599]], "Se": [[1.559, 12.747, 11.219], [4.678, 0.971, 1.715], [1.19, 7.668, 2.754], [8.816, 1.386, 10.381], [4.989, 13.816, 9.036], [13.751, 1.481, 4.365], [11.391, 7.596, 1.226], [9.783, 11.295, 11.812], [3.179, 1.509, 9.355], [1.021, 10.231, 13.741], [11.349, 4.074, 12.452], [1.13, 2.501, 12.695], [9.195, 9.058, 8.013], [0.524, 7.945, 6.538], [13.1, 4.301, 1.816], [6.274, 7.887, 10.405], [2.136, 1.357, 3.622], [8.554, 1.191, 6.909], [6.537, 13.341, 12.608], [13.489, 12.547, 2.132], [11.785, 5.315, 8.676], [8.613, 8.69, 3.65], [0.495, 6.392, 12.804], [10.122, 0.495, 13.858], [10.95, 11.787, 4.595], [12.811, 0.894, 2.333], [4.926, 7.083, 3.705], [13.277, 13.436, 11.904], [11.906, 2.331, 7.665], [2.537, 8.81, 10.065], [12.889, 9.563, 6.969], [8.004, 6.143, 6.267], [11.832, 0.217, 6.765], [11.598, 9.577, 4.89], [7.495, 7.083, 0.342], [7.216, 11.926, 9.236], [2.5, 10.985, 7.376], [1.272, 12.708, 6.41], [2.315, 9.336, 5.649], [2.493, 2.325, 7.193], [4.015, 7.777, 0.025], [8.6, 2.263, 0.366], [0.01, 4.859, 9.589], [3.518, 11.288, 2.596], [12.611, 1.108, 10.178], [3.039, 0.007, 0.164], [6.534, 4.946, 0.163], [8.687, 1.282, 4.271], [4.554, 10.885, 12.127], [8.494, 4.871, 2.872], [8.19, 5.005, 10.749], [9.592, 3.16, 7.464], [1.701, 4.726, 4.971], [5.449, 3.285, 4.783], [9.843, 3.184, 4.03], [10.361, 7.858, 11.479], [4.103, 6.145, 7.626], [6.524, 11.079, 13.442], [3.139, 4.306, 1.362], [5.446, 2.325, 12.254], [11.795, 6.142, 4.943], [7.582, 12.647, 2.362], [12.975, 9.696, 10.332], [5.24, 13.433, 5.467], [5.834, 9.621, 6.562], [6.062, 3.65, 8.45], [8.742, 11.956, 5.51], [3.453, 5.344, 11.15], [11.332, 12.386, 8.407]]}}, "run_times": ["melt and quench on a learned NEP in LAMMPS, and an anneal on PET-MAD-S 1.6, 6 runs (97 to 103 atoms): 1,382 to 1,826 s each on 4 vCPUs (AMD EPYC).", "r²SCAN+rVV10 relaxation in VASP, 6 runs (97 to 103 atoms): 860 to 2,379 s each on 16 vCPUs (AMD EPYC, Intel Xeon).", "a step, with no result, 4 runs: 106 to 139 s each on 16 vCPUs (AMD EPYC).", "r²SCAN+rVV10 elastic constants in VASP, 6 runs (97 to 103 atoms): 907 to 1,772 s each on 16 vCPUs (AMD EPYC).", "HSE06 levels in VASP, 4 runs (97 to 103 atoms): 226 to 1,268 s each on 16 vCPUs (AMD EPYC).", "r²SCAN optical spectrum in VASP, 4 runs (97 to 103 atoms): 511 to 1,297 s each on 16 vCPUs (AMD EPYC, Intel Xeon)."]}